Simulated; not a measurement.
{"formula": "CeY2In3Te6", "space_group": "C2/m", "property": "a calculation that gave no result", "of": {"calculation": "an absorption spectrum", "settings": {"gap": "HSE06", "wavelength": 589, "thickness": 500}}, "method": {"name": "an absorption spectrum, for the crystal as relaxed in r²SCAN+rVV10", "program": "dft"}, "notes": ["The remaining notes are on the crystal's structure and ground state.", "r²SCAN leaves the 4f electron of trivalent Ce at the Fermi level, which can make an insulator a metal. A partly filled 4f shell has several states in r²SCAN, and a calculation can end in one that is up to 0.1 eV per atom above the lowest.", "The ground state leaves out spin–orbit coupling, which may narrow or close its gap.", "Beside the open 4f shell of trivalent Ce, Eu or Yb, the gap in r²SCAN+rVV10 usually opens at the 4f levels, and was 4 to 8 times too narrow in our tests on five oxides.", "r²SCAN+rVV10 can choose the wrong magnetic order, or give one to a crystal that really has none."], "caution": "The crystal's structure or ground state is in some doubt; see the notes after the results.", "structure": {"cell": {"a": 7.684, "b": 13.299, "c": 8.408, "beta": 107.71}, "sites": [["Ce", "2a", 0, 0, 0], ["Y", "4g", 0, 0.333, 0], ["In", "2d", 0, 0.5, 0.5], ["In", "4h", 0, 0.1646, 0.5], ["Te", "4i", 0.2687, 0, 0.7782], ["Te", "8j", 0.2463, 0.1712, 0.225]], "relaxed_in": "r²SCAN+rVV10", "starting_structure": "a calculated one from the Alexandria database"}, "ground_state": {"method": "r²SCAN+rVV10", "program": "dft", "energy_above_hull_meV_per_atom": 33, "magnetic_order": "ferromagnetic", "kind_of_order_is_decided_in_this_method": false}, "notes_on_the_results": {"notes": ["The electrons settled in another state when the spectrum was calculated.", "The remaining notes are on the crystal's structure and ground state.", "The magnetic order is undecided, since the runs disagree on how the lowest states rank.", "The magnetic order is in doubt, since the runs that ranked the orders may have filled the orbitals differently."]}, "run_times": {"this_calculation": ["r²SCAN+rVV10 single point with independent-particle optics, with its SCF unconverged (12 atoms, 240 k-points, 93 empty bands, spin-polarised): 11 min on 16 vCPUs (Intel Xeon).", "r²SCAN+rVV10 single point with independent-particle optics, stopped by an error (12 atoms, 240 k-points, 93 empty bands, spin-polarised): 9.7 min on 16 vCPUs (Intel Xeon).", "r²SCAN+rVV10 single point with independent-particle optics (12 atoms, 240 k-points, 93 empty bands, k·p interpolation between the k-points, spin-polarised): 34 min on 32 vCPUs (Intel Xeon).", "Together these used 24 vCPU-hours."]}}